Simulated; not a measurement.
{"formula": "LaY5P6", "space_group": "C2/m", "property": "band gap", "method": {"name": "HSE06, without phonons or spin–orbit coupling", "program": "dft", "known_error": "In our tests HSE06 closed several narrow gaps, of up to 0.3 eV, and an optical one of 0.75 eV. A zero can also be false where the real crystal has a lower symmetry."}, "values": {"band_gap_eV": 0.0}, "structure": {"cell": {"a": 7.046, "b": 12.203, "c": 7.042, "beta": 109.5}, "sites": [["La", "2a", 0, 0, 0], ["Y", "2d", 0, 0.5, 0.5], ["Y", "4g", 0, 0.333, 0], ["Y", "4h", 0, 0.1656, 0.5], ["P", "4i", 0.2562, 0, 0.7457], ["P", "8j", 0.2446, 0.3295, 0.7453]], "relaxed_in": "r²SCAN", "starting_structure": "a calculated one from the Alexandria database"}, "ground_state": {"method": "r²SCAN", "program": "dft", "energy_above_hull_meV_per_atom": 16, "band_gap_eV": 0.0, "magnetic_order": "none"}, "notes_on_the_results": {"notes": ["The valence and conduction bands overlap, by at least 0.26 eV."]}, "run_times": {"this_property": ["HSE06 single point with band energies (12 atoms, 4×4×4 k-mesh, bands at 3 k-points): 20 s on 16 vCPUs (AMD EPYC)."]}}